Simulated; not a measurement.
{"formula": "NiRuCuSi", "space_group": "F-43m", "property": "Bader charges", "method": {"name": "r²SCAN, with Bader's analysis of the density", "program": "our DFT code", "known_error": "In our tests on over 100 crystals, our DFT code's and VASP's mean charges of an element differed by 0.01 e in the median, and by about 0.3 e at most, in perchlorates, where our DFT code's match a calculation with all the electrons."}, "notes": ["A Bader charge is not an oxidation state: in a salt it's usually smaller, and in an alloy it also counts how the atoms share the space.", "Our own script averages the atoms' charges, and gives any maximum of the density on a bond between two like atoms of a non-metal or metalloid to those atoms.", "Electrons between the atoms, as in an electride, count as an atom's unless the density has a maximum there."], "values": {"mean_charges_e": {"Ni": -0.09, "Ru": -0.66, "Cu": 0.17, "Si": 0.58}, "mean_basin_volumes_Å3": {"Ni": 10.8, "Ru": 15.4, "Cu": 9.7, "Si": 10.7}}, "structure": {"cell": {"a": 5.712}, "sites": [["Ni", "4a", 0, 0, 0], ["Ru", "4b", 0.5, 0.5, 0.5], ["Cu", "4c", 0.25, 0.25, 0.25], ["Si", "4d", 0.75, 0.75, 0.75]], "relaxed_in": "r²SCAN", "starting_structure": "a calculated one from the Alexandria database"}, "ground_state": {"method": "r²SCAN", "program": "our DFT code", "energy_above_hull_meV_per_atom": 101, "magnetic_order": "none"}, "run_times": {"this_property": ["Our DFT code, r²SCAN single point with Bader charges (4 atoms, 17×17×17 k-mesh): 11 s on 4 vCPUs (AMD EPYC)."]}}